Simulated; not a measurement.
{"title": "On bare hexagonal La₂O₃(0001), SnCl₄ converts the oxide: one La atom leaves with Cl ligands, and the rest of the reagent stays", "sort": "conversion", "process": "A model of a step in thermal atomic layer etching. Materials and reagents are varied systematically, so this pair needn't be a known or workable etch.", "surface": "bare hexagonal La₂O₃(0001). The reacting atom is one of the top La atoms, chosen for its low coordination. It starts with 6 O as neighbours.", "notation": "Each energy is that of its equation's right side less the left, so it's negative where energy is released. What isn't in square brackets is a gas.", "series": [{"series": "On oxides, SnCl₄ converts the oxide: a metal atom leaves with Cl ligands, and the rest of the reagent stays", "what_changes": "the surface", "here": "bare hexagonal La₂O₃(0001)"}, {"series": "On bare hexagonal La₂O₃(0001), a reagent converts the oxide: one La atom leaves with Cl ligands, and the rest of the reagent stays", "what_changes": "the reagent", "here": "SnCl₄"}, {"series": "On bare hexagonal La₂O₃(0001), MCl₄ converts the oxide: one La atom leaves with Cl ligands, and the rest of the reagent stays", "what_changes": "the central atom M", "here": "Sn"}], "method": {"slab": "The slab was cut from the bulk crystal, with 2 layers of five planes, of which the lowest is held. Its back is bare and relaxed. For this record DFT relaxed all but the 45 held atoms of the slab's 90 (La₃₆O₅₄), in a periodic cell of 11.79 by 11.79 Å at 120° (1.20 nm²) that is 30 Å high.", "dft": "Plane-wave PAW DFT in our DFT code, with a cutoff of 570 eV (around which the plane waves fade out), a 2×2 mesh of k-points shifted from Γ by 0.5 and 0.5 of a step, Gaussian smearing of 0.02 eV and a dipole correction. Each gas is one molecule in a box, at the same cutoff. Structures were converged on r²SCAN+rVV10's own forces, to 0.03 eV/Å unless a doubt says otherwise, by our optimiser, in which a learned potential only chooses the next point. Each energy is then a single point with a search for lower electronic states, magnetic ones included. The values in HSE06-D3(BJ), rev-vdW-DF2, RPBE and ωB97M-V are such single points on r²SCAN+rVV10's structures, and not those methods' own minima or saddles. RPBE has no dispersion term, so can put a state that dispersion binds, as it does a large adsorbed molecule, far too high.", "search": "Each changed surface was searched with the potential PET-MAD-S 1.6, learned from r²SCAN without spin, with D3(BJ) added, in 432 relaxations from random starts, short hot dynamics, ligands placed anew and hops of anions. Only forms in which every ligand is whole and bonded to some metal atom or the new centre, and no other metal atom has moved by over 1.6 Å, were counted. Those counts include a deeper search, from new starts and with more moves of anions, for the surface with 1 Sn in place of its La atom, and 1 Cl adsorbed. Molecules' shapes and spins were searched with the learned potential OrbMol-v2. DFT relaxed the lowest one or few of each, and its own lowest is given. A lower form may exist."}, "known_errors": ["This sort of step hasn't been checked against measurements on surfaces.", "A search with twice the effort and another seed led DFT to a form of one of the changed surfaces over 0.1 eV lower in 11 of 46 repeated cases (by up to 1.33 eV). Those repeats were made without any deeper search. On halides, slabs with 1.5 to 2.1 times the atoms changed 12 cases' energies by 0.076 eV on average (2.1% of their mean size), and by at most 0.22. VASP, on the same structures and where it found the same total moments, changed 26 cases' energies by 0.035 eV on average (1.3% of their mean size), and by at most 0.18. A finer k-mesh changed 24 cases' energies by 0.007 eV on average (0.2% of their mean size), and by at most 0.08.", "With two or more ligands on the atom, one search alone can miss a far lower form. ", "Molecules and crystals passed our check of the changes between like cases, against measured or tabulated enthalpies, which include the vibrations that these energies lack. r²SCAN+rVV10's mean errors, with their shares of the enthalpies' mean size, were 0.17 eV (5%) for 19 sublimations of halides, 0.10 eV (9%) for 13 gaseous dimers and adducts, 0.31 eV (33%) for 9 gas reactions that each exchange two to four F for Cl (half of it from InF₃ alone) and 0.33 eV (35%) for 4 reactions that form gaseous acetylacetonates. In the first two groups its values mostly lie above the enthalpies. On r²SCAN+rVV10's structures the four shares were 4, 8, 50 and 52% in HSE06-D3(BJ); 11, 10, 39 and 46% in rev-vdW-DF2; 43, 42, 41 and 53% in RPBE; 4, 5, 35 and 24% in ωB97M-V.", "Energies are electronic ones, extrapolated to no smearing, with no zero-point, thermal or entropy terms and no spin–orbit coupling. They hold for this slab and coverage, and the slab's size wasn't varied for this case.", "These are differences between minima. No barrier was calculated, nor any decomposition of the ligands, and each gas is the one written molecule, though some would condense or form larger ones.", "A conversion counts from the free reagent and the bare surface, so it includes the binding of all that stays. The merely adsorbed reagent may lie far lower, so a negative value doesn't show that the oxide is etched."], "values": [{"quantity": "energy of the conversion", "definition": "[the starting surface] + SnCl₄ → [the surface with 1 Sn in place of its La atom, and 1 Cl adsorbed] + LaCl₃", "eV": {"r²SCAN+rVV10": 0.48, "HSE06-D3(BJ)": 0.61, "rev-vdW-DF2": 0.74, "RPBE": 0.67, "ωB97M-V": 0.58}, "agreement": "The 4 methods with dispersion agree on the sign, and span 0.26 eV, or 54% of r²SCAN+rVV10's value. RPBE, without dispersion, has the same sign as r²SCAN+rVV10."}], "states": {"about": "All of these are r²SCAN+rVV10's, unless a key names another method. An atom's number is its place in the cell, and a bonded neighbour is any atom within about 1.3 times the sum of the covalent radii. A slab's gap and edges are those of the whole thin slab at its k-points, surface states and underside included, so they aren't the material's own. Those points omit Γ, so they can overstate even the slab's gap, and serve only to compare states. Where a molecule has no bound empty level, its LUMO is a state of its box. The dipole is the whole cell's, and is positive where its positive end is on top. Numbers differ from state to state. Positions are those of the reacting atom, its ligands and their bonded neighbours, or of the atoms around a vacancy, with the vacuum along +z.", "each": [{"state": "the starting surface", "formula": "La₃₆O₅₄", "bonded_neighbours_Å": {"La78": "O87 2.35, O90 2.35, O86 2.35, O69 2.72, O70 2.72, O72 2.72"}, "bonds_that_tie_it_to_the_surface_Å": {"La78": [2.35, 2.35, 2.35, 2.72, 2.72, 2.72]}, "bader_charges_e": {"La78": 2.09}, "gap_eV": {"r²SCAN+rVV10": 4.45, "HSE06-D3(BJ)": 5.39}, "band_edges_from_the_vacuum_eV": {"r²SCAN+rVV10": {"highest_filled": -5.74, "lowest_empty": -1.29}, "HSE06-D3(BJ)": {"highest_filled": -6.37, "lowest_empty": -0.98}}, "dipole_e_Å": 0.01, "positions_Å": "O69 0.00 6.80 14.16; O70 1.96 10.20 14.16; O72 3.92 6.80 14.16; La78 1.96 7.94 15.67; O86 1.96 5.67 16.27; O87 0.00 9.07 16.27; O90 3.92 9.07 16.27"}, {"state": "SnCl₄", "formula": "SnCl₄", "bonded_neighbours_Å": {"Sn1": "Cl5 2.30, Cl4 2.30, Cl2 2.30, Cl3 2.30"}, "bader_charges_e": {"Sn1": 2.08, "Cl5": -0.52}}, {"state": "the surface with 1 Sn in place of its La atom, and 1 Cl adsorbed", "formula": "La₃₅SnO₅₄Cl", "other_starts_relaxed_by_dft_lie_higher_by_eV": [0.03, 0.05, 0.07], "bonded_neighbours_Å": {"Sn90": "O89 1.98, O85 2.00, O86 2.00, O69 2.06"}, "bonds_that_tie_it_to_the_surface_Å": {"Sn90": [1.98, 2.0, 2.0, 2.06]}, "ligands'_bonds_to_metal_atoms_Å": ["Cl: Cl91–La73 3.31, Cl91–La78 2.95, Cl91–La80 2.95"], "bader_charges_e": {"Sn90": 2.32, "Cl91": -0.77}, "gap_eV": {"r²SCAN+rVV10": 3.48, "HSE06-D3(BJ)": 4.48}, "band_edges_from_the_vacuum_eV": {"r²SCAN+rVV10": {"highest_filled": -6.02, "lowest_empty": -2.55}, "HSE06-D3(BJ)": {"highest_filled": -6.66, "lowest_empty": -2.18}}, "dipole_e_Å": -0.26, "positions_Å": "O69 0.40 7.03 14.25; La73 7.74 11.28 15.81; La78 3.85 11.33 15.71; La80 5.84 7.87 15.70; O85 1.96 5.94 16.36; O86 0.23 8.94 16.36; O89 3.41 8.77 15.54; Sn90 1.70 7.79 15.66; Cl91 5.43 9.94 17.77"}, {"state": "LaCl₃", "formula": "LaCl₃", "bonded_neighbours_Å": {"La1": "Cl3 2.58, Cl4 2.58, Cl2 2.58"}, "bader_charges_e": {"La1": 2.07, "Cl2": -0.69, "Cl3": -0.69, "Cl4": -0.69}, "homo_lumo_gap_eV": {"r²SCAN+rVV10": 4.88, "HSE06-D3(BJ)": 5.58}, "positions_Å": "La1 8.31 8.38 8.52; Cl2 6.22 7.99 7.06; Cl3 9.83 6.35 8.91; Cl4 9.49 10.66 8.24"}]}, "run_times": ["r²SCAN+rVV10 relaxation in our DFT code, with the learned potential PET-MAD choosing the steps, 5 runs (90 to 91 atoms): 78 to 233 s each on 16 vCPUs (AMD EPYC).", "r²SCAN+rVV10 single point in our DFT code, with a search for lower electronic states, 5 runs (90 to 91 atoms): 169 to 188 s each on 16 vCPUs (AMD EPYC).", "search for low forms with the learned potential PET-MAD and D3(BJ), 4 runs (91 to 92 atoms): 1,112 to 3,362 s each on 16 vCPUs (AMD EPYC, Intel Xeon).", "search for low forms with the learned potential PET-MAD and D3(BJ) (90 atoms): 1,950 s on 32 vCPUs (AMD EPYC).", "rev-vdW-DF2 single point in our DFT code, with a search for lower electronic states, 2 runs (90 to 91 atoms): 117 to 154 s each on 16 vCPUs (AMD EPYC).", "RPBE single point in our DFT code, with a search for lower electronic states, 2 runs (90 to 91 atoms): 113 to 131 s each on 16 vCPUs (AMD EPYC).", "HSE06-D3(BJ) single point in our DFT code, with a search for lower electronic states, 2 runs (90 to 91 atoms): 30 to 36 s each on one H200.", "ωB97M-V single point in our DFT code, with a search for lower electronic states, 2 runs (90 to 91 atoms): 84 to 90 s each on one H200.", "search for a molecule's low forms with the learned potential OrbMol-v2, 2 runs (4 to 5 atoms): 12 to 13 s each on 8 vCPUs (AMD EPYC).", "r²SCAN+rVV10 relaxation of a molecule in our DFT code, with the learned potential OrbMol-v2 choosing the steps, 2 runs (4 to 5 atoms): 17 to 20 s each on 16 vCPUs (AMD EPYC).", "r²SCAN+rVV10 single point of a molecule in our DFT code, with a search for lower electronic states, 2 runs (4 to 5 atoms): 30 to 38 s each on 8 vCPUs (AMD EPYC).", "rev-vdW-DF2 single point of a molecule in our DFT code, with a search for lower electronic states, 2 runs (4 to 5 atoms): 20 to 26 s each on 8 vCPUs (AMD EPYC).", "RPBE single point of a molecule in our DFT code, with a search for lower electronic states, 2 runs (4 to 5 atoms): 12 to 13 s each on 8 vCPUs (AMD EPYC).", "HSE06-D3(BJ) single point of a molecule in our DFT code, with a search for lower electronic states (5 atoms): 11 s on one H200.", "ωB97M-V single point of a molecule in our DFT code, with a search for lower electronic states (5 atoms): 11 s on one H200.", "HSE06-D3(BJ) single point of a molecule in our DFT code, with a search for lower electronic states (4 atoms): 31 s on 8 vCPUs (AMD EPYC).", "ωB97M-V single point of a molecule in our DFT code, with a search for lower electronic states (4 atoms): 78 s on 8 vCPUs (AMD EPYC)."]}